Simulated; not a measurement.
{"formula": "InNbO4", "space_group": "P2/c", "property": "the elastic constants, and the bulk, shear and Young's moduli, in HSE06+D3", "method": {"name": "small strains in HSE06, starting from the crystal as relaxed in HSE06+D3", "program": "dft", "run_in": "HSE06+D3", "as_run": ["The DFT code strained the relaxed crystal in HSE06+D3. Its stresses are corrected for a coarse k-mesh by runs of r²SCAN+rVV10."], "in_general": "The crystal is relaxed in HSE06, with D3 dispersion if its ground state is in HSE06+D3 or has layers, chains or molecules, and strained slightly along each independent direction, in its magnetic order. Each cell's atoms are relaxed on a coarse k-mesh, and r²SCAN's change of stress on a fine one corrects for that, except in magnetic, correlated or nearly gapless insulators. The moduli are Hill's means at 0 K. The DFT code relaxes the crystal and each strained cell's atoms, and gives the stresses. Our own scripts combine them and fit the constants."}, "notes": ["The DFT code strained the relaxed crystal in HSE06+D3. Its stresses are corrected for a coarse k-mesh by runs of r²SCAN+rVV10."], "values": {"bulk_modulus_in_HSE06+D3_in_GPa": 192, "shear_modulus_in_HSE06+D3_in_GPa": 72, "Young's_modulus_in_HSE06+D3_in_GPa": 193}, "structure": {"cell": {"a": 4.82, "b": 5.742, "c": 5.108, "beta": 91.08}, "sites": [["In", "2e", 0, 0.182, 0.25], ["Nb", "2f", 0.5, 0.6783, 0.25], ["O", "4g", 0.2409, 0.1183, 0.5985], ["O", "4g", 0.2848, 0.3983, 0.061]], "relaxed_in": "HSE06+D3", "starting_structure": "a measured one from the Crystallography Open Database"}, "notes_on_the_results": {"notes": ["Elastic constants in GPa (atoms relaxed under strains of about 1%, x along a and y in the plane of a and b): C₁₁ = 286, C₁₂ = 161, C₁₃ = 163, C₂₂ = 260, C₂₃ = 117, C₃₃ = 310, C₄₄ = 74.0, C₅₅ = 97.9, C₆₆ = 66.3, C₁₅ = 0.4, C₂₅ = −10.8, C₃₅ = 20.0, C₄₆ = −15.2.", "A polycrystal, by Hill's mean: bulk modulus 192 GPa, shear modulus 72.4 GPa, Young's modulus 193 GPa, Poisson's ratio 0.33.", "Held at HSE06+D3's lattice and not its own, and with its atoms relaxed, r²SCAN+rVV10 gives a bulk modulus of 195 GPa and a shear modulus of 70.2 GPa."]}, "run_times": {"this_calculation": ["r²SCAN+rVV10 relaxation in a fixed cell for the elastic constants, 5 runs (12 atoms, 150 k-points): from 14 s to 26 s (both of those: 5 steps) on 4 vCPUs, summing to 1.7 min.", "r²SCAN+rVV10 relaxation in a fixed cell for the elastic constants, 2 runs (12 atoms, 150 k-points): 4 s (5 steps) and 4 s (6 steps) on one H100 GPU.", "r²SCAN+rVV10 relaxation in a fixed cell for the elastic constants, 2 runs (12 atoms, 150 k-points): 13 s (6 steps) and 32 s (7 steps) on 16 vCPUs.", "HSE06+D3 relaxation in a fixed cell for the elastic constants, 8 runs (12 atoms, 24 k-points): from 9 s (4 steps) to 24 s (5 steps) on 16 vCPUs, summing to 1.8 min.", "r²SCAN+rVV10 single point for the elastic constants, 16 runs (12 atoms): from 3 s (24 k-points) to 20 s (150 k-points) on 4 vCPUs, summing to 2.0 min.", "Together these used 55 vCPU-minutes and 8 s of an H100."]}}